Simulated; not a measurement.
{"formula": "Ta6MnFe", "space_group": "I4/mmm", "property": "magnetocrystalline anisotropy and orbital moments", "method": {"name": "r²SCAN with spin–orbit coupling, in the projected form, by second variation, summed by tetrahedra", "program": "dft", "known_error": "On 20 ferromagnetic metals in our tests, given their measured structures and orders, it had the measured easy direction for 16 and the anisotropy constant within a factor of two for 10, but another order can reverse its sign. r²SCAN has no unique form for spins that can tilt. On 60 random magnets with small cells, in the DFT code but with smearing, older PAW data and coarser k-meshes, the spin–orbit part in its multicollinear form, which we trust less, differed from the projected form's by a median of 21%, and had the other sign for 6. In the projected form, second variation came within 10% of self-consistent runs for 56 of the 58 of those that had both."}, "notes": ["With so heavy an element, second variation can be a third off a self-consistent result.", "The anisotropy is for 0 K, and includes the dipolar energy. We haven't tested the orbital moments against measurements.", "An element's sites are numbered as they come in the structure.", "The remaining notes are on the crystal's structure and ground state.", "r²SCAN puts the magnetic metals Cr, Fe and Co too low in energy beside many of their compounds, so one that has been made can seem unstable, most of all where that element is among its competing phases.", "r²SCAN can give a metal moments that are too large, or that the real one lacks, and can choose the wrong order."], "caution": "The crystal's structure or ground state is in some doubt; see the notes after the results.", "values": {"anisotropy_constant_MJ_per_m3": -0.86, "anisotropy_energy_meV_per_magnetic_atom": -0.35, "easy_plane_at_right_angles_to": "c", "direction_is_clear_of_the_k_point_error": true, "orbital_moments_μB": {"spins along c": {"Ta1": -0.001, "Ta2": -0.021, "Mn": -0.003, "Fe": 0.053}, "spins along a": {"Ta1": -0.007, "Ta2": -0.022, "Mn": 0.002, "Fe": 0.061}}}, "structure": {"cell": {"a": 4.439, "c": 13.164}, "sites": [["Ta", "4e", 0, 0, 0.2498], ["Ta", "8g", 0, 0.5, 0.1144], ["Mn", "2a", 0, 0, 0], ["Fe", "2b", 0, 0, 0.5]], "relaxed_in": "r²SCAN", "starting_structure": "a calculated one from the Alexandria database"}, "ground_state": {"method": "r²SCAN", "program": "dft", "energy_above_hull_meV_per_atom": 54, "magnetic_order": "antiferromagnetic", "kind_of_order_is_decided_in_this_method": false}, "notes_on_the_results": {"notes": ["In the calculated order, spins are parallel out to 6.28 Å, and opposed in all of the Fe–Mn pairs at 6.58 Å and in none at 7.02 Å. The real crystal's pattern can be another.", "Spin–orbit coupling is added to the collinear state by second variation. In r²SCAN the spin moments within atomic spheres are Ta2 ±0.16, Mn ±0.52, Fe ±1.68 μB. The magnetic atoms are taken to be those of Mn and Fe.", "The spins lie in the plane at right angles to c. Along c they cost 0.348 meV per magnetic atom more, so K = −0.86 MJ/m³, to within about 0.06 from the k-points and how they are summed.", "In meV per magnetic atom, the energy along a less that along c is made of −0.351 from spin–orbit coupling in second variation with smearing, +0.007 from removing the smearing and −0.005 from the dipolar fields between the atoms (without a sample's shape). Half the change in each element's spin–orbit energy is Ta −0.383, Mn +0.040, Fe −0.064. That splits what two elements cause together equally between them, and would add up to the first part if second order were exact.", "Orbital moments are means over a site's atoms, projected on orthogonalised (Löwdin) atomic orbitals, in second variation, and positive where parallel to the atom's spin.", "The dipolar part is summed over the spin density of the run without spin–orbit coupling. It leaves out each atom's field on itself, taking an atom to be all the points that lie nearest to it. With touching spheres as the atoms, it would be −0.004 meV per magnetic atom, in place of −0.005.", "In its projected form, r²SCAN sees the spin density only along the direction that is being tested, so a tilt of the spins away from that direction has no exchange field.", "The finest k-mesh has 3,888 points. The directions' energies are summed on it by tetrahedra, which have no smearing but converge more slowly with the k-mesh. The density, the spin and orbital moments and the elements' shares have a Gaussian smearing of 0.1 eV. The PAW data and the cutoff, of 561 eV, are the defaults of the DFT code.", "The remaining notes are on the crystal's structure and ground state.", "The magnetic order is undecided, since the lowest states are too close to rank with confidence."]}, "run_times": {"this_property": ["r²SCAN single point (16 atoms, 144 k-points, spin-polarised): 83 s on 8 vCPUs (Intel Xeon).", "NumPy and SciPy, dipolar sum over the spin density: 12 s on 8 vCPUs (Intel Xeon).", "r²SCAN single point with force-theorem magnetic anisotropy, continued from the converged state, 2 runs (16 atoms, 144 k-points, spin-polarised): 12 min (1,152-point k-mesh for the non-self-consistent bands) and 27 min (3,888-point k-mesh for the non-self-consistent bands) on 8 vCPUs (Intel Xeon).", "Together these used 5.3 vCPU-hours."]}}